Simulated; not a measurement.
{"formula": "BaSi2O5", "space_group": "Pnma", "property": "point defect", "of": {"defect": "interstitial Ba"}, "method": {"name": "HSE06 supercell at one k-point, with the atoms held where r²SCAN left them after a search in PBEsol, and corrected for its size", "program": "VASP 6.6.1, with our DFT code for the band gap and the permittivities, and pydefect 0.10.1 for the correction", "known_error": "This sort of defect wasn't checked systematically, but donors' levels deeper than 0.1 eV were 0.3 eV from measured ones on average, and anion vacancies' 0.5 eV."}, "notes": ["Charges from +2 to 0 were calculated, in a supercell of 128 atoms whose images lie 12.0 Å apart. There, at one mean-value k-point, away from Γ, VASP relaxed six defect structures with PBEsol, and then, with r²SCAN, the best at each charge that the defect held. A relaxation stops, often at its first step in the second functional, once it is predicted to gain under 4 meV more in the first or 8 meV in the second, and that gain is counted. One that runs out of steps may have up to 50 meV left. The size correction (after Kumagai and Oba) uses a static permittivity of 6.4 to 8.4 by axis.", "Only its likeliest places were calculated, so a lower one may have been missed. Only the nearest neighbours are listed, so longer bonds may be left out.", "The remaining notes are on the crystal's structure and ground state.", "The gap in r²SCAN is typically 20 to 30% too narrow, by our tests."], "caution": "Some of these results are doubtful; see the notes after them.", "structure": {"cell": {"a": 13.56, "b": 7.699, "c": 4.632}, "sites": [["Ba", "4c", 0.0437, 0.25, 0.2155], ["Si", "8d", 0.1834, 0.5481, 0.6378], ["O", "4c", 0.3383, 0.25, 0.0446], ["O", "8d", 0.0865, 0.0374, 0.7618], ["O", "8d", 0.219, 0.0541, 0.3458]], "relaxed_in": "r²SCAN", "starting_structure": "a measured one from the Crystallography Open Database"}, "values": {"host_band_gap_eV": 6.6, "stable_charges": [2, 1, 0], "further_charges_may_be_stable": true, "transition_levels": [{"charges": "+2/+1", "above_valence_band_eV": 5.83, "below_conduction_band_eV": 0.78}, {"charges": "+1/0", "above_valence_band_eV": null, "below_conduction_band_eV": null}]}, "ground_state": {"method": "r²SCAN", "program": "our DFT code", "energy_above_hull_meV_per_atom": 0, "magnetic_order": "none"}, "notes_on_the_results": {"notes": ["VASP then ran HSE06 on two of the defect's structures and on the perfect cell, with the atoms held. Those are the states that were stable in r²SCAN or might become so, and the hybrid hasn't tested any other charge. The valence-band top is the perfect cell's highest level, moved by r²SCAN's step from its k-point to the true top, and the gap of 6.6 eV is HSE06's by our DFT code.", "As the Fermi level rises through the gap, the defect's charge goes from +2 to +1, then 0. (+2/+1) lies 5.83 eV above the valence-band top and 0.78 eV below the conduction-band bottom. (+1/0) isn't settled: at a charge of 0, a further electron may well be held like the one before it, but this method can't show by how much. It isn't known whether the defect can turn negative.", "Counting from the valence-band top, the study from r²SCAN's energies, in the same gap, has (+2/+1) at 4.93 eV; (+1/0) not settled. That study's energy at a charge of +1 isn't plain r²SCAN's, whose self-interaction tends to spread a carrier. The trapped electron's energy is taken from its orbital, as calculated in the same structure without that carrier. Not all of that study's levels are settled.", "At a charge of +2, it has 7 O at 2.56 to 2.97 Å, and one Ba atom has moved 0.9 Å away from it. At a charge of +1, with one unpaired electron and 80% of the atoms' spin on one Si and two O, it has 8 O at 2.55 to 3.00 Å, and one Ba atom has moved 0.8 Å away from it.", "With self-interaction taken out, the study in r²SCAN traps an electron 1.68 eV from the conduction-band bottom, at a charge of +1. Methods can differ by half an eV or more on such a carrier, even on one structure.", "HSE06 often makes so wide a gap too narrow, by a few tenths of an eV or, in the widest, by over 2 eV, so levels may lie further from one edge or both than is given, and one just inside the true gap may be missed."]}, "run_times": {"this_property": ["Our DFT code, r²SCAN single point (32 atoms, 24 k-points): 16 s on 4 vCPUs (AMD EPYC).", "Our DFT code, HSE06 single point with band energies (32 atoms, 18 k-points, bands at 1 k-point): 2.4 min on 16 vCPUs (AMD EPYC).", "Our DFT code, r²SCAN single point with band energies (32 atoms, 48 k-points, bands at 4 k-points): 11 s on 16 vCPUs (AMD EPYC).", "Our DFT code, r²SCAN DFPT Γ-point phonons, permittivity and Born charges with their ground state (32 atoms, 24 k-points, further k-points of its own for the field's response): 73 s on 16 vCPUs (AMD EPYC).", "pydefect, finite-size charge corrections, 13 runs: 2 to 6 s each on 4 vCPUs, summing to 45 s.", "Its runs, timed or not, include those on the perfect crystal, and the semilocal search for the defect's structures."]}}